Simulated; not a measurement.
{"formula": "MgMn2O8", "space_group": "P-3m1", "property": "spin–orbit splittings at the band edges", "method": {"name": "r²SCAN with spin–orbit coupling", "program": "dft", "known_error": "In our tests on 11 semiconductors with no atom heavier than tellurium, r²SCAN's split-off energies were typically 5% under the measured ones (in Carrier and Wei, arXiv:cond-mat/0403409), while its gaps are usually too narrow, and its spin splittings have had only one test against measurement (Sakano et al., arXiv:1205.3005)."}, "notes": ["The bands, and so the gap, were made self-consistent with spin–orbit coupling, with no atom moved.", "The crystal has an inversion, which with time reversal keeps every level twofold, so no band's spins are split.", "Coordinates of k are in the reciprocal axes of the conventional cell.", "The remaining notes are on the crystal's structure and ground state.", "The gap in r²SCAN+rVV10 is typically 20 to 30% too narrow, by our tests."], "caution": "The crystal's structure or ground state is in some doubt; see the notes after the results.", "structure": {"cell": {"a": 5.574, "c": 5.322}, "sites": [["Mg", "1a", 0, 0, 0], ["Mn", "2d", "1/3", "2/3", 0.3129], ["O", "2d", "1/3", "2/3", 0.6073], ["O", "6i", 0.1763, 0.8237, 0.2164]], "relaxed_in": "r²SCAN+rVV10", "starting_structure": "a guess, made by putting other elements into another crystal's structure, and relaxing or resizing it with learned potentials"}, "values": {"r²SCAN_gap_without_the_coupling_eV": 1.76, "r²SCAN_gap_with_the_coupling_eV": 1.76, "valence_top_at": "near k = (0, 0.21, 0.16)", "conduction_bottom_at": "A", "valence_spin_splitting_meV": 0, "valence_spin_splitting_coefficient_α_eV_Å": 0, "conduction_spin_splitting_meV": 0, "conduction_spin_splitting_coefficient_α_eV_Å": 0}, "ground_state": {"method": "r²SCAN+rVV10", "program": "dft", "energy_above_hull_meV_per_atom": 225, "magnetic_order": "none"}, "notes_on_the_results": {"notes": ["Without the coupling, neither edge is a threefold level that lies clear of the other bands, so no split-off energy is given.", "The remaining notes are on the crystal's structure and ground state.", "The crystal's relaxation moved far from the starting structure."]}, "run_times": {"this_property": ["r²SCAN single point, 2 runs (11 atoms): 7 s (80 k-points) and 9 s (336 k-points) on 4 vCPUs (AMD EPYC).", "r²SCAN single point with band energies, 3 runs (11 atoms, 80 k-points): from 6 s (bands at 11 k-points) to 11 s (bands at 76 k-points) on 4 vCPUs (AMD EPYC), summing to 24 s.", "r²SCAN+SOC single point with band energies (11 atoms, 80 k-points, with a search for the band edges over many further k-points): 7 s on 16 vCPUs (AMD EPYC).", "Together these used 4.5 vCPU-minutes."]}}